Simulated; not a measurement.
{"formula": "Na4US5", "space_group": "I4/m", "property": "band gap", "method": {"name": "HSE06, without phonons or spin–orbit coupling, but for the values that name the coupling", "program": "dft", "known_error": "In our three tests on gaps that end in an empty f level, HSE06 without spin–orbit coupling lay 0 to 1.1 eV above the measured optical gap."}, "notes": ["HSE06's band edges were sought on its k-mesh, at points where the ground state's bands lie at or near their edges, and where its own levels pointed to a narrower gap. So a place that symmetry doesn't fix is usually taken from those bands, and is only rough.", "The change that spin–orbit coupling makes to the gap is from HSE06 made self-consistent with it.", "Coordinates of k are in the reciprocal axes of the conventional cell."], "values": {"band_gap_eV": 2.07, "gap_type": "indirect", "valence_top_at": "near k = (0.75, 0, 0)", "conduction_bottom_at": "zone-boundary point k = (0.5, 0, 0.5)", "least_direct_gap_eV": 2.13, "least_direct_gap_at": "zone-boundary point k = (0.5, 0, 0.5)", "band_gap_with_spin_orbit_eV": 1.7, "least_direct_gap_with_spin_orbit_eV": 1.77}, "structure": {"cell": {"a": 8.969, "c": 5.518}, "sites": [["Na", "8h", 0.1988, 0.4006, 0], ["U", "2a", 0, 0, 0], ["S", "2b", 0, 0, 0.5], ["S", "8h", 0.0836, 0.7326, 0]], "relaxed_in": "r²SCAN", "starting_structure": "a calculated one from the Open Quantum Materials Database"}, "ground_state": {"method": "r²SCAN", "program": "dft", "energy_above_hull_meV_per_atom": 31, "band_gap_eV": 1.08, "band_gap_with_spin_orbit_eV": 0.86, "magnetic_order": "none"}, "run_times": {"this_property": ["HSE06 single point with band energies, 2 runs (10 atoms): 46 s (3×3×3 k-mesh, bands at 4 k-points) and 88 s (81 k-points, bands at 5 k-points) on 16 vCPUs.", "HSE06+SOC single point with band energies (10 atoms, 3×3×3 k-mesh, bands at 4 k-points): 2.9 min on 16 vCPUs (Intel Xeon).", "Together these used 81 vCPU-minutes."]}}